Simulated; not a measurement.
{"material": "amorphous SiO₂/largely crystalline HfO₂ with an oxide layer of 75% Li and 25% Th", "family": "dipole layers between amorphous silica and largely crystalline hafnia", "design": {"dopant": "Th", "codopant": "Li", "share": 75}, "added_cations_1e14_per_cm2": {"Li": 5.44, "Th": 1.81}, "method": "Learned potentials made this structure. NEP89 quenched the two films, and PET-MAD relaxed them, and then, with every mass set to 25 u, melted the middle of the stack at 5000 K, held it at 3200 K for 4.5 ps, cooled it to 1400 K in 9 ps and then to 100 K, and relaxed it. r²SCAN at 500 eV (PAW, Γ point, dipole correction) then relaxed it for up to 12 steps, towards 0.12 eV/Å. Atoms tagged 0 stayed where the potentials put them, and those tagged 2 moved as one body. The undoped stacks' and crystalline oxides' values were calculated beforehand in the DFT code, with the same PAW files. A threshold shift is the vacuum step of a blank, which is the same stack with a layer of HfO₂, less this stack's.", "check_against_measurements": "This method missed its check: for six elements, differences between mean shifts were 0.32 V off, where 0.25 was allowed and predicting no change gives 0.44. That supports a large change's direction, and not its size. The other quantities are unchecked. No measured shift was compared for Li. No measured shift was compared for Th.", "limits": "There is no silicon channel, gate metal or fixed charge, and the layer was put at the interface by hand. The potentials have no explicit long-range electrostatics. PET-MAD's energies favour large dipoles more than r²SCAN's do, so it probably exaggerates differences between layers. The slab's free faces can set its gap. The melt's height is fixed by an assumed volume for each oxide, which the added thickness mostly repeats.", "note": "This is one small glass. Its step scatters from glass to glass by 0.6 to 1.2 V, depending on the layer, so only the mean of many is a prediction. A state's shares are as the DFT code divides it among the atoms, and another division would give other shares.", "zero_of_the_shifts": "The blank only adds HfO₂ to HfO₂, which should shift nothing, yet its vacuum step lies 0.26 ± 0.05 V from that of the stack with no layer, for an unknown cause. So the zero of these shifts is unsure by about that much, and those from the blank were mostly more negative than the measured ones.", "threshold_shift_of_all_cells_V": {"mean": -0.895, "standard_error": 0.072, "cells": 128, "mean_from_the_stack_with_no_layer": -0.631}, "r2SCAN": {"vacuum_step_hafnia_less_silica_eV": -0.773, "slab_gap_eV": 4.122, "highest_filled_state_shares": {"O": 0.94, "Si": 0.01, "Hf": 0.03, "Li": 0.01, "Th": 0.01}, "lowest_empty_state_shares": {"O": 0.38, "Si": 0.0, "Hf": 0.61, "Li": 0.0, "Th": 0.0}, "threshold_shift_V": -0.727, "largest_force_left_eV_per_angstrom": 0.294, "dopants": {"Li": {"effective_coordination_number": 3.88, "oxygen_bond_angstrom": 2.02, "share_of_its_oxygens_on_Si": 0.6, "share_of_its_oxygens_on_Hf": 0.6}, "Th": {"effective_coordination_number": 5.33, "oxygen_bond_angstrom": 2.311, "share_of_its_oxygens_on_Si": 0.62, "share_of_its_oxygens_on_Hf": 0.54}}, "Si_O_Si_bridges": 38, "oxygens_on_one_Si": 20, "O_O_bonds": 0}, "structure_from_the_learned_potentials": {"cell_angstrom": [10.5, 10.5, 28.0], "elements": "O Si O O O O Si O O O Si O O O Si O O Si O Si O Si O O O Si O Si Si O Si Si O O O O Si O O O O O Si O O O O O Si Si Si Si O O O O O O O O Si O O Si Si Si O O Si O Si O O Hf O Hf Hf Hf Hf O Hf O Hf Hf O O Hf O Hf O Hf O Hf O O Hf O O O Hf O Hf O O O O O O O O O O Hf O O O O O O O O O O O Hf Hf Hf O Hf O O Hf O O O O Hf O Hf O Hf O O O Li O Li Li Li O O O Li Li O O O Th Th", "tags": "010100001001101001000101011101000010001111011110110101011011111010010011112211221221121212112222111112212221122121222111122212211112121112222121111111111111111", "positions_angstrom": [[2.121, 7.28, 5.23], [6.319, 8.496, 9.959], [10.264, 1.556, 7.965], [0.987, 2.654, 13.74], [2.691, 8.242, 7.72], [8.355, 8.876, 6.785], [4.831, 10.38, 6.114], [0.05, 10.174, 6.004], [8.193, 1.719, 10.39], [6.27, 8.581, 8.353], [0.687, 0.964, 6.742], [2.81, 10.092, 11.981], [2.97, 7.494, 11.98], [10.127, 7.461, 5.601], [6.198, 5.958, 14.77], [0.096, 8.623, 8.017], [5.405, 4.219, 6.38], [6.148, 5.532, 10.012], [1.073, 3.748, 7.57], [0.381, 2.865, 8.724], [3.674, 9.359, 5.536], [7.8, 0.436, 11.378], [3.021, 3.514, 5.707], [6.892, 6.963, 10.222], [0.8, 4.905, 5.246], [0.54, 1.818, 15.102], [2.163, 9.071, 16.762], [3.764, 4.642, 11.424], [0.868, 6.426, 5.814], [2.726, 5.412, 10.401], [1.425, 3.586, 5.995], [3.498, 0.993, 8.337], [4.831, 1.484, 5.64], [4.603, 10.494, 7.706], [6.403, 1.1, 11.99], [6.742, 6.724, 6.623], [9.913, 8.779, 6.555], [4.023, 2.496, 7.939], [3.613, 0.884, 9.902], [6.454, 0.768, 14.658], [5.164, 5.435, 11.304], [8.89, 10.476, 12.453], [6.857, 8.356, 6.867], [1.415, 2.59, 9.928], [6.906, 5.52, 13.344], [9.586, 3.673, 9.319], [7.03, 4.157, 9.843], [1.055, 6.288, 7.433], [1.891, 6.645, 11.127], [8.374, 3.35, 10.33], [1.317, 7.613, 8.323], [7.995, 4.302, 13.269], [0.813, 2.128, 5.592], [7.541, 6.075, 15.681], [2.126, 0.716, 7.484], [4.485, 2.136, 13.361], [0.32, 8.283, 14.317], [6.137, 9.443, 5.871], [7.322, 9.658, 10.487], [1.315, 7.496, 9.899], [3.869, 8.863, 11.909], [0.718, 6.022, 12.004], [9.35, 4.565, 14.084], [5.452, 5.758, 6.994], [6.051, 1.76, 13.468], [3.242, 7.932, 6.202], [4.287, 6.706, 6.387], [4.834, 8.699, 10.578], [4.372, 2.923, 6.396], [5.309, 5.519, 8.6], [2.586, 0.041, 16.221], [8.611, 3.97, 11.795], [8.622, 3.373, 16.824], [5.765, 9.303, 14.861], [2.581, 3.216, 20.749], [4.331, 4.63, 21.234], [4.242, 5.473, 17.046], [8.292, 5.284, 17.323], [4.331, 9.877, 21.248], [6.085, 5.742, 20.954], [6.297, 8.238, 18.678], [9.58, 3.212, 20.753], [0.831, 4.628, 21.234], [2.784, 8.097, 18.528], [6.151, 4.9, 17.497], [2.581, 0.49, 20.952], [9.569, 8.878, 18.489], [4.33, 8.504, 22.72], [0.76, 4.754, 13.512], [7.827, 3.255, 22.707], [0.771, 7.374, 16.078], [7.938, 7.223, 18.26], [9.582, 1.962, 22.336], [2.58, 8.464, 20.764], [4.328, 3.258, 22.705], [0.832, 9.876, 21.248], [0.662, 2.611, 16.492], [7.767, 9.706, 19.183], [4.513, 1.936, 19.024], [9.416, 9.644, 14.276], [6.145, 9.338, 17.017], [7.833, 4.628, 21.238], [0.831, 6.062, 22.765], [7.925, 4.176, 19.171], [4.332, 0.819, 22.765], [6.078, 3.218, 20.75], [6.079, 8.465, 20.765], [9.638, 8.762, 16.504], [4.16, 10.438, 15.798], [0.832, 0.818, 22.766], [0.834, 3.256, 22.705], [7.683, 8.823, 14.54], [2.581, 7.209, 22.344], [4.629, 7.088, 18.419], [7.837, 6.062, 22.768], [9.581, 0.485, 20.957], [6.083, 0.49, 20.954], [4.197, 4.432, 19.052], [6.579, 1.741, 17.568], [4.871, 9.104, 13.134], [10.437, 0.176, 18.594], [9.582, 5.74, 20.95], [9.579, 8.462, 20.763], [4.331, 6.063, 22.764], [6.071, 3.326, 18.684], [7.83, 9.876, 21.25], [6.082, 1.966, 22.335], [7.132, 2.988, 13.757], [2.77, 2.92, 18.532], [1.655, 0.584, 15.04], [2.901, 4.336, 12.766], [2.582, 1.966, 22.334], [4.356, 9.606, 19.038], [2.58, 5.742, 20.949], [4.046, 3.211, 10.74], [2.498, 6.601, 17.182], [4.994, 0.507, 17.659], [7.832, 0.817, 22.77], [9.583, 7.208, 22.344], [0.831, 8.503, 22.72], [6.083, 7.211, 22.346], [0.823, 7.945, 18.766], [7.826, 8.502, 22.721], [1.389, 5.712, 15.011], [8.022, 7.839, 16.09], [5.022, 4.904, 15.174], [3.88, 3.708, 14.378], [7.803, 2.048, 15.58], [2.876, 3.771, 9.185], [0.916, 3.709, 18.938], [2.807, 1.041, 17.494], [9.61, 1.038, 15.039], [5.355, 1.9, 10.329], [1.118, 4.587, 16.721], [5.399, 7.322, 15.13], [10.118, 5.995, 16.964], [3.104, 3.856, 16.823], [9.704, 2.308, 18.392], [2.641, 1.725, 11.847]]}, "structure_after_r2SCAN": {"cell_angstrom": [10.5, 10.5, 28.0], "elements": "O Si O O O O Si O O O Si O O O Si O O Si O Si O Si O O O Si O Si Si O Si Si O O O O Si O O O O O Si O O O O O Si Si Si Si O O O O O O O O Si O O Si Si Si O O Si O Si O O Hf O Hf Hf Hf Hf O Hf O Hf Hf O O Hf O Hf O Hf O Hf O O Hf O O O Hf O Hf O O O O O O O O O O Hf O O O O O O O O O O O Hf Hf Hf O Hf O O Hf O O O O Hf O Hf O Hf O O O Li O Li Li Li O O O Li Li O O O Th Th", "tags": "010100001001101001000101011101000010001111011110110101011011111010010011112211221221121212112222111112212221122121222111122212211112121112222121111111111111111", "positions_angstrom": [[2.121, 7.28, 5.23], [6.383, 8.432, 9.95], [10.264, 1.556, 7.965], [1.109, 2.526, 13.661], [2.691, 8.242, 7.72], [8.355, 8.876, 6.785], [4.831, 10.38, 6.114], [0.05, 10.174, 6.004], [8.249, 1.655, 10.338], [6.27, 8.581, 8.353], [0.687, 0.964, 6.742], [2.993, 10.016, 12.054], [3.015, 7.41, 11.963], [10.127, 7.461, 5.601], [6.335, 5.822, 14.812], [0.096, 8.623, 8.017], [5.405, 4.219, 6.38], [6.185, 5.485, 9.986], [1.073, 3.748, 7.57], [0.381, 2.865, 8.724], [3.674, 9.359, 5.536], [7.885, 0.368, 11.336], [3.021, 3.514, 5.707], [6.963, 6.899, 10.174], [0.8, 4.905, 5.246], [0.7, 1.712, 15.053], [2.309, 8.891, 16.658], [3.835, 4.576, 11.404], [0.868, 6.426, 5.814], [2.798, 5.348, 10.376], [1.425, 3.586, 5.995], [3.498, 0.993, 8.337], [4.831, 1.484, 5.64], [4.603, 10.494, 7.706], [6.489, 1.018, 11.966], [6.742, 6.724, 6.623], [9.913, 8.779, 6.555], [4.023, 2.496, 7.939], [3.617, 0.829, 9.896], [6.559, 0.605, 14.607], [5.228, 5.382, 11.296], [9.002, 10.411, 12.392], [6.857, 8.356, 6.867], [1.431, 2.582, 9.91], [6.991, 5.404, 13.356], [9.585, 3.674, 9.299], [7.036, 4.091, 9.796], [1.055, 6.288, 7.433], [1.941, 6.567, 11.1], [8.38, 3.292, 10.293], [1.317, 7.613, 8.323], [8.083, 4.187, 13.267], [0.813, 2.128, 5.592], [7.722, 5.969, 15.65], [2.126, 0.716, 7.484], [4.592, 2.052, 13.366], [0.468, 8.195, 14.172], [6.137, 9.443, 5.871], [7.404, 9.581, 10.465], [1.341, 7.444, 9.897], [3.974, 8.736, 11.937], [0.787, 5.897, 11.974], [9.476, 4.453, 14.019], [5.452, 5.758, 6.994], [6.151, 1.649, 13.46], [3.242, 7.932, 6.202], [4.287, 6.706, 6.387], [4.909, 8.619, 10.588], [4.372, 2.923, 6.396], [5.309, 5.519, 8.6], [2.742, -0.104, 16.21], [8.611, 3.878, 11.763], [8.778, 3.336, 16.693], [5.927, 9.129, 14.85], [2.884, 2.831, 20.741], [4.634, 4.245, 21.226], [4.431, 5.359, 17.101], [8.492, 5.205, 17.278], [4.634, 9.492, 21.24], [6.388, 5.357, 20.946], [6.514, 8.049, 18.648], [9.882, 2.827, 20.745], [1.134, 4.243, 21.226], [2.996, 8.036, 18.557], [6.361, 4.806, 17.539], [2.883, 0.105, 20.944], [9.757, 8.855, 18.42], [4.632, 8.118, 22.712], [0.889, 4.634, 13.478], [8.13, 2.87, 22.699], [0.971, 7.274, 15.915], [8.17, 7.113, 18.178], [9.884, 1.576, 22.328], [2.883, 8.079, 20.756], [4.63, 2.873, 22.697], [1.135, 9.491, 21.24], [0.843, 2.591, 16.381], [7.973, 9.471, 19.194], [4.778, 1.739, 18.969], [9.545, 9.53, 14.204], [6.383, 9.2, 16.986], [8.136, 4.243, 21.23], [1.133, 5.677, 22.757], [8.193, 3.962, 19.128], [4.634, 0.434, 22.757], [6.381, 2.833, 20.742], [6.381, 8.08, 20.757], [9.873, 8.567, 16.434], [4.32, 10.27, 15.796], [1.134, 0.433, 22.758], [1.136, 2.872, 22.697], [7.835, 8.665, 14.503], [2.884, 6.824, 22.336], [4.824, 6.947, 18.424], [8.139, 5.677, 22.76], [9.884, 0.1, 20.949], [6.386, 0.105, 20.946], [4.463, 4.206, 19.058], [6.777, 1.621, 17.438], [5.002, 8.83, 13.16], [10.114, 0.224, 18.066], [9.885, 5.355, 20.942], [9.882, 8.076, 20.755], [4.634, 5.678, 22.756], [6.317, 3.15, 18.649], [8.132, 9.49, 21.242], [6.384, 1.581, 22.327], [7.242, 2.863, 13.771], [3.016, 2.737, 18.537], [1.846, 0.507, 15.033], [2.991, 4.267, 12.754], [2.885, 1.582, 22.326], [4.619, 9.415, 19.007], [2.882, 5.357, 20.941], [4.111, 3.144, 10.727], [2.575, 6.495, 17.349], [5.229, 0.342, 17.606], [8.134, 0.432, 22.762], [9.885, 6.823, 22.336], [1.134, 8.118, 22.712], [6.386, 6.826, 22.338], [1.184, 8.784, 19.12], [8.129, 8.117, 22.713], [1.583, 5.591, 14.96], [8.203, 7.738, 16.09], [5.193, 4.744, 15.234], [4.014, 3.614, 14.385], [7.907, 1.917, 15.619], [2.888, 3.721, 9.201], [1.222, 3.593, 18.977], [2.947, 0.85, 17.52], [9.788, 0.914, 14.955], [5.421, 1.844, 10.321], [1.374, 4.547, 16.753], [5.516, 7.16, 15.255], [10.354, 5.953, 16.988], [3.292, 3.744, 16.855], [9.9, 2.304, 18.284], [2.718, 1.638, 11.847]]}, "run_times": ["melt and quench of 2 cells with the learned potential PET-MAD, 64 runs (159 atoms): 2,558 to 6,768 s each on 4 vCPUs (AMD EPYC, Intel Xeon).", "r²SCAN relaxation, 128 runs (159 atoms): 116 to 1,027 s each on 16 vCPUs (AMD EPYC, Intel Xeon).", "HSE06 single point, 4 runs (159 atoms): 545 to 753 s each on 16 vCPUs (Intel Xeon)."]}